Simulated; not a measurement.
{"formula": "CaNbO2N", "space_group": "Pmc2_1", "property": "Seebeck coefficient against doping and temperature", "of": {"carriers": "electrons"}, "method": {"name": "Boltzmann equation at a constant relaxation time, on r²SCAN's bands with spin–orbit coupling", "program": "The DFT code and BoltzTraP2 26.3.1", "known_error": "In our only tests with gaps over 1 eV in r²SCAN, on three oxides and TiCoSb, whose gaps reach 2.2 eV, it fell short of all 14 measured coefficients, typically by a third."}, "notes": ["BoltzTraP2 interpolated the bands from 369 k-points that symmetry leaves distinct, and misses further points near the edges by about 1 meV.", "Each mass is that of one parabolic band with as many electrons and the same conductivity or Seebeck coefficient.", "The values without an axis are for grains of all orientations side by side.", "While one sign of carrier conducts, the coefficient depends on how the relaxation time changes with energy, and not on its length. The second set of values has scattering in proportion to the density of states, which in doped crystals missed measurements by more, nearly always falling short, and sometimes had the wrong sign.", "Doping only moves the Fermi level in the static crystal's bands, which is crude at 10²¹ per cm³. Phonon drag and polarons are left out, and whether the crystal can be so doped or so heated isn't calculated.", "The remaining notes are on the crystal's structure and ground state.", "The gap in r²SCAN is typically 20 to 30% too narrow, by our tests."], "caution": "Some of these results are doubtful; see the notes after them.", "values": {"net_doping_per_cm3": [1e+18, 1e+19, 1e+20, 1e+21], "seebeck_coefficient_microvolt_per_K": {"300 K": [-644, -447, -259, -102], "600 K": [-740, -542, -345, -156], "900 K": [-778, -580, -382, -185]}, "seebeck_coefficient_with_scattering_by_density_of_states_microvolt_per_K": {"300 K": [-554, -358, -179, -78], "600 K": [-679, -482, -290, -130], "900 K": [-738, -539, -343, -160]}, "seebeck_coefficient_by_axis_microvolt_per_K": {"a": {"300 K": [-651, -454, -263, -105], "600 K": [-745, -547, -350, -160], "900 K": [-780, -582, -384, -186]}, "b": {"300 K": [-641, -444, -256, -100], "600 K": [-737, -539, -342, -153], "900 K": [-776, -577, -379, -183]}, "c": {"300 K": [-640, -443, -256, -101], "600 K": [-739, -540, -344, -155], "900 K": [-779, -581, -383, -187]}}, "conductivity_over_relaxation_time_1e18_per_ohm_m_s": {"300 K": [0.017, 0.17, 1.8, 20], "600 K": [0.019, 0.19, 1.9, 19], "900 K": [0.018, 0.18, 1.9, 18]}, "conductivity_over_relaxation_time_by_axis_1e18_per_ohm_m_s": {"a": {"300 K": [0.018, 0.18, 1.9, 21], "600 K": [0.02, 0.2, 2.1, 21], "900 K": [0.02, 0.2, 2.0, 20]}, "b": {"300 K": [0.017, 0.17, 1.7, 18], "600 K": [0.017, 0.17, 1.8, 18], "900 K": [0.017, 0.17, 1.7, 17]}, "c": {"300 K": [0.017, 0.17, 1.8, 19], "600 K": [0.018, 0.18, 1.9, 19], "900 K": [0.018, 0.18, 1.8, 18]}}, "fermi_level_above_the_conduction_band_bottom_eV": {"300 K": [-0.12, -0.06, 0.01, 0.12], "600 K": [-0.3, -0.18, -0.06, 0.1], "900 K": [-0.5, -0.32, -0.14, 0.07]}, "conductivity_mass_in_electron_masses": {"300 K": [1.6, 1.6, 1.6, 1.4], "600 K": [1.5, 1.5, 1.5, 1.5], "900 K": [1.5, 1.5, 1.5, 1.5]}, "seebeck_mass_in_electron_masses": {"300 K": [3.2, 3.2, 3.4, 3.7], "600 K": [3.4, 3.4, 3.4, 3.2], "900 K": [3.0, 3.0, 3.0, 2.8]}, "highest_power_factor_over_relaxation_time_1e10_W_per_m_K2_s": {"300 K": 21, "600 K": 47, "900 K": 63}, "doping_at_that_power_factor_per_cm3": {"300 K": 7e+20, "600 K": 1e+21, "900 K": 1e+21}, "seebeck_coefficient_at_that_power_factor_microvolt_per_K": {"300 K": -122, "600 K": -159, "900 K": -185}, "gap_of_these_bands_eV": 2.06}, "structure": {"cell": {"a": 7.794, "b": 5.575, "c": 5.719}, "sites": [["Ca", "2a", 0, 0.2376, 0], ["Ca", "2b", 0.5, 0.2525, 0.0872], ["Nb", "4c", 0.2547, 0.2632, 0.5567], ["O", "2a", 0, 0.3345, 0.5433], ["O", "2b", 0.5, 0.1537, 0.4954], ["O", "4c", 0.2035, 0.039, 0.222], ["N", "4c", 0.2965, 0.4602, 0.8126]], "relaxed_in": "r²SCAN", "starting_structure": "a calculated one from the Open Quantum Materials Database"}, "ground_state": {"method": "r²SCAN", "program": "dft", "energy_above_hull_meV_per_atom": 2, "magnetic_order": "none"}, "notes_on_the_results": {"notes": ["The bands have a gap of 2.06 eV, against a gap of 2.07 eV without spin–orbit coupling.", "Within 0.3 eV of their bottom, the conduction bands have minima at Γ (one valley), at Γ (one valley, 0.10 eV higher) and at the zone-boundary point k = (0, 0.5, 0.5) (one valley, 0.12 eV higher). Here k is in the reciprocal axes of the conventional cell. Valleys with a barrier of under 15 meV between them count as one.", "The highest power factor is sought among the dopings of 10¹⁷ to 10²¹ per cm³ that give the coefficient the carriers' own sign, and leave the Fermi level within 0.5 eV of the gap. At 900 K it is still rising at one of those limits."]}, "run_times": {"this_property": ["r²SCAN+SOC single point with band energies, 3 runs (20 atoms, 36 k-points): from 27 s (bands at 36 k-points) to 2.7 min (bands at 169 k-points) on 16 vCPUs, summing to 5.2 min.", "BoltzTraP2, band interpolation and Boltzmann transport (20 atoms, 28 bands, 369 irreducible k-points): 11 s on 4 vCPUs (AMD EPYC).", "BoltzTraP2, band interpolation and search for valleys (20 atoms, 28 bands, 369 irreducible k-points): 4 s on 4 vCPUs (AMD EPYC).", "Together these used 85 vCPU-minutes."]}}